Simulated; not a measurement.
{"step": "CCH2CH2CHCCH2CHC* → CCH2CH2CCCH2CHC* + H*", "face": "Ir(211)", "about": "Part of a network of reactions for the thermal atomic layer deposition of Ir on itself. The slab was cut from the crystal at rev-vdW-DF2's lattice (a = 3.859 Å), and is 8.5 Å thick, with its lowest 50% of atoms held. It has (111) terraces three atoms wide, between (100) steps. In rev-vdW-DF2's tests of this slab with Cl, CO and an adatom, a finer k-mesh than the energies' moved an energy of adsorption by up to 0.008 eV (0.4%), a wider cell (where the site was the same) by 0.009 eV (0.5%), and more held layers by 0.02 eV (1.2%), where the percentages are of those energies' mean size.", "method": "Plane-wave PAW DFT in our DFT code. rev-vdW-DF2 made the structures and vibrations, from starts that learned potentials proposed, and r²SCAN+rVV10, optB88-vdW and RPBE are single points on those structures. optB88-vdW is close kin to rev-vdW-DF2, so their agreement shows little, and RPBE has no dispersion, so it binds large fragments too weakly. A star marks what is adsorbed. Each fragment is alone in its cell on a clean face, where a film that grows is crowded and rough. Energies are electronic, with no zero-point energy unless they say so. The slab is Ir72, with its lowest 36 atoms held, in a cell of 1.09 nm² by 25 Å, with a dipole correction. Its k-mesh is 2×2 shifted for structures and 3×3 shifted for energies, which are extrapolated from a Gaussian smearing of 0.2 eV. Each energy had a search for lower electronic states. rev-vdW-DF2's also tested for a magnet, and the other methods have spin only where it found one. Wavenumbers are with the slab held still, so by the reduced mass the stretch of a bond to one of its atoms is too low, by up to about half where that atom is much the lighter. Reactants and products are each at their lowest found, and apart, from runs that aren't among those timed here. Atoms count as bonded within 1.22 times the sum of their covalent radii plus 0.1 Å, and hollows of different stacking aren't told apart.", "search": "The learned potential PET-MAD began 18 scans and 40 guesses with the bonds half made, and refined the lowest, which it also tried at 24 other places. Another learned potential climbed from 32 copies of the lowest tops. DFT tried 4 of the lowest paths, and a lower one may exist. Moves between sites and conformers are taken to be faster than the step. One calculator jumped between all these structures, which is the likely cause of any warning on its trajectory's energy.", "known_errors": ["Against 15 barriers of small molecules on Ru, Rh, Ir and NiAl, derived from measurements (three are those of functionals that match molecular beams, one of them RPBE), the mean absolute error was 0.41 eV (46% of the mean size) in rev-vdW-DF2, 0.50 (55%) in r²SCAN+rVV10, 0.35 (39%) in optB88-vdW and 0.16 (18%) in RPBE. On average rev-vdW-DF2 put the 7 from the gas 0.56 eV (77%) too low, the 5 splittings on the surface 0.29 eV (31%) too low and the 3 recombinations 0.28 eV (22%) too high. In rev-vdW-DF2, 29 differences between them of over 0.2 eV (0.87 on average) were 58% off, and 86% had the right sign. So rev-vdW-DF2 missed our pass mark (0.2 eV and 25%, with differences under 50% off and 85% right in sign). RPBE met it. Trends between faces are barely tested. No measured case had a halogen, a precursor or a large ligand, or was on Mo or a silicide.", "A random 162 steps were searched again on PET-MAD alone, about three times as hard and from another seed. In rev-vdW-DF2 its top was over 0.1 eV lower (about 14% of a typical barrier) in 24, and that much higher in 11. Only 10 of the lower ones were converged saddles that lead to the products, and those were at most 0.5 eV lower.", "As a test of the program alone, VASP made r²SCAN+rVV10 single points on the same structures for 1099 steps of smaller fragments without spin. Its barriers differed from our DFT code's by a mean 0.004 eV (0.6% of their mean size), and by at most 0.03."], "outcome": "The top is a saddle that was converged on DFT's forces, with a negative curvature along its mode. DFT relaxations from its two sides gave the structures before and after it. Those could stop at 0.05 eV/Å, so either may be a shelf and no true minimum.", "top_above_the_reactants_eV": {"rev-vdW-DF2": 0.95, "r²SCAN+rVV10": 0.95, "optB88-vdW": 1.18, "RPBE": 1.49, "range": "0.54 eV, 47% of their mean size (0.23 eV without RPBE)"}, "reaction_energy_eV": {"rev-vdW-DF2": -0.63, "r²SCAN+rVV10": -0.73, "optB88-vdW": -0.57, "RPBE": -0.8, "range": "0.23 eV, 34% of their mean size (0.16 eV without RPBE)", "signs": "agree"}, "rates": {"about": "By transition-state theory, at kT/h over the highest in free energy of the top and the two sides, with no tunnelling, diffusion or count of equivalent paths. Where two fragments meet, a constant is per site, and is to be multiplied by both coverages. The adsorbate's atoms vibrate harmonically on a rigid slab, with imaginary modes and those under 50 cm⁻¹ raised to that, which understates the entropy of what is loosely bound.", "°C": [200, 300, 400], "forward": {"rev-vdW-DF2_zero_point_change_to_the_top_eV": -0.18, "rev-vdW-DF2_prefactor_over_the_top_at_300_°C_per_s": "5.1e+12", "log10_rate_constant_per_s": {"rev-vdW-DF2": [4.4, 5.9, 7.0], "r²SCAN+rVV10": [4.4, 5.9, 7.0], "optB88-vdW": [2.0, 4.0, 5.3], "RPBE": [-1.3, 1.2, 2.9], "range": [5.7, 4.7, 4.1], "range_without_RPBE": [2.4, 1.9, 1.7]}}, "backward": {"rev-vdW-DF2_zero_point_change_to_the_top_eV": -0.04, "rev-vdW-DF2_prefactor_over_the_top_at_300_°C_per_s": "2.5e+12", "log10_rate_constant_per_s": {"rev-vdW-DF2": [-4.0, -1.1, 0.9], "r²SCAN+rVV10": [-5.1, -2.0, 0.2], "optB88-vdW": [-5.7, -2.6, -0.3], "RPBE": [-11.6, -7.4, -4.4], "range": [7.6, 6.3, 5.3], "range_without_RPBE": [1.7, 1.5, 1.2]}}}, "in_rev-vdW-DF2": {"apart": {"CCH2CH2CHCCH2CHC*": "C to 3 Ir (×2); C to 1 Ir (×2); C to 2 Ir", "CCH2CH2CCCH2CHC*": "C to 3 Ir; C to 1 Ir; C to 2 Ir (×3)", "H*": "H to 2 Ir"}, "along_the_path": {"before": {"eV_against_the_top_on_the_structures_mesh": -0.03, "parting_C8–H9_Å": 1.24, "bonded": "C to 3 Ir (×2); C to 1 Ir; C to 2 Ir (×2); H to 1 Ir"}, "top": {"eV_against_the_top_on_the_structures_mesh": 0.0, "parting_C8–H9_Å": 1.43, "bonded": "C to 3 Ir (×2); C to 1 Ir; C to 2 Ir (×2); H to 1 Ir"}, "after": {"eV_against_the_top_on_the_structures_mesh": -0.6, "parting_C8–H9_Å": 2.51, "bonded": "C to 3 Ir (×2); C to 1 Ir; C to 2 Ir (×2); H to 2 Ir"}}, "at_the_top": {"bonds_to_the_slab_Å": {"C1–Ir(s)": [2.03, 2.08, 2.18], "C2–Ir(s)": [2.22], "C7–Ir(s)": [2.08, 2.1], "C8–Ir(s)": [2.13, 2.29], "H9–Ir(s)": [1.74], "C16–Ir(s)": [2.01, 2.02, 2.08]}, "own_bonds_Å": {"C1–C2": 1.48, "C2–C4": 1.51, "C4–C7": 1.52, "C7–C8": 1.49, "C8–C10": 1.53, "C10–C13": 1.55, "C13–C16": 1.49}, "bader_charge_e": -0.89, "bader_charges_e": {"C1": -0.38, "C2": -0.06, "C4": 0.05, "C7": -0.18, "C8": -0.19, "C10": 0.04, "C13": 0.06, "C16": -0.37}, "work_function_eV": {"clean": 5.53, "with_it": 4.67}, "d_band_centre_of_the_bonded_atoms_when_clean_eV": -2.13, "largest_move_of_a_slab_atom_Å": 0.22, "wavenumbers_cm-1": "670i 179 234 251 258 274 299 379 381 395 405 444 466 502 529 560 638 691 703 813 866 890 905 947 957 969 1014 1064 1101 1117 1127 1154 1170 1215 1257 1273 1286 1385 1399 1412 1620 2848 2920 2928 2958 2960 2974 2982", "structure_Å": "C1 0.00 0.00 0.21; C2 0.88 0.77 1.12; H3 0.37 1.47 1.80; C4 1.90 -0.16 1.75; H5 2.64 0.39 2.34; H6 1.38 -0.87 2.44; C7 2.55 -0.93 0.61; C8 3.11 -2.30 0.76; H9 1.90 -2.93 1.17; C10 4.12 -2.47 1.91; H11 3.56 -2.71 2.83; H12 4.77 -3.34 1.68; C13 4.99 -1.21 2.16; H14 4.47 -0.49 2.81; H15 5.91 -1.52 2.69; C16 5.36 -0.57 0.87; Ir(s) -0.61 1.03 -1.42; Ir(s) 1.49 -0.75 -1.20; Ir(s) -1.93 -0.76 0.02; Ir(s) 1.82 1.88 -0.56; Ir(s) 3.96 0.11 -0.51; Ir(s) 3.62 -2.51 -1.30; Ir(s) 2.14 -4.25 0.06; Ir(s) 6.12 -1.64 -0.65; Ir(s) 6.40 0.94 0.02"}}, "run_times": ["a search for a fragment's poses with the learned potential PET-MAD (88 atoms): 834 s on 16 vCPUs (AMD EPYC).", "a search for a step's saddles with the learned potential PET-MAD (88 atoms): 395 s on 16 vCPUs (Intel Xeon).", "rev-vdW-DF2 search for a saddle and its ends in our DFT code, with the learned potential PET-MAD choosing the steps, 2 runs (88 atoms): 1,190 to 2,018 s each on 16 vCPUs (Intel Xeon).", "rev-vdW-DF2 relaxation of a slab in our DFT code (72 atoms): 37 s on 16 vCPUs (AMD EPYC).", "rev-vdW-DF2 single point on a slab in our DFT code, with a search for lower electronic states, 3 runs (72 to 88 atoms): 23 to 372 s each on 16 vCPUs (AMD EPYC).", "r²SCAN+rVV10 single point on a slab in our DFT code, with a search for lower electronic states, 2 runs (72 to 88 atoms): 120 to 169 s each on 16 vCPUs (AMD EPYC).", "optB88-vdW single point on a slab in our DFT code, with a search for lower electronic states, 2 runs (72 to 88 atoms): 48 to 66 s each on 16 vCPUs (AMD EPYC).", "RPBE single point on a slab in our DFT code, with a search for lower electronic states, 2 runs (72 to 88 atoms): 37 to 66 s each on 16 vCPUs (AMD EPYC, Intel Xeon).", "searches for saddles and their ends with a learned potential, and not DFT (88 atoms): 12 s on one shared H100.", "rev-vdW-DF2 force constants of an adsorbate by finite differences in our DFT code, 3 runs (88 atoms): 752 to 2,442 s each on 16 vCPUs (Intel Xeon)."]}